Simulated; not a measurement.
{"step": "CH3C(O)CC(CH3)O* + O* → CH3C(O)CC(CH2)O* + OH*", "face": "Mo(110)", "about": "Part of a network of reactions for the thermal atomic layer deposition of Mo on itself. The slab was cut from the crystal at rev-vdW-DF2's lattice (a = 3.149 Å), and is 6.7 Å thick, with its lowest 50% of atoms held. In rev-vdW-DF2's tests of this slab with Cl, CO and an adatom, a finer k-mesh than the energies' moved an energy of adsorption by up to 0.03 eV (1.5%), a wider cell (where the site was the same) by 0.02 eV (0.8%), and more held layers by 0.02 eV (0.9%), where the percentages are of those energies' mean size. ", "method": "Plane-wave PAW DFT in our DFT code. rev-vdW-DF2 made the structures and vibrations, from starts that learned potentials proposed, and r²SCAN+rVV10, optB88-vdW and RPBE are single points on those structures. optB88-vdW is close kin to rev-vdW-DF2, so their agreement shows little, and RPBE has no dispersion, so it binds large fragments too weakly. A star marks what is adsorbed. Each fragment is alone in its cell on a clean face, where a film that grows is crowded and rough. Energies are electronic, with no zero-point energy unless they say so. The slab is Mo64, with its lowest 32 atoms held, in a cell of 1.12 nm² by 25 Å, with a dipole correction. Its k-mesh is 2×2 shifted for structures and 3×3 for energies, which are extrapolated from a Gaussian smearing of 0.2 eV. Each energy had a search for lower electronic states. rev-vdW-DF2's also tested for a magnet, and the other methods have spin only where it found one. Wavenumbers are with the slab held still, so by the reduced mass the stretch of a bond to one of its atoms is too low, by up to about half where that atom is much the lighter. Reactants and products are each at their lowest found, and apart, from runs that aren't among those timed here. Atoms count as bonded within 1.22 times the sum of their covalent radii plus 0.1 Å, and hollows of different stacking aren't told apart.", "search": "The learned potential PET-MAD began 18 scans and 40 guesses with the bonds half made, and refined the lowest, which it also tried at 24 other places. Another learned potential climbed from 32 copies of the lowest tops. DFT tried 3 of the lowest paths, and a lower one may exist. Moves between sites and conformers are taken to be faster than the step. One calculator jumped between all these structures, which is the likely cause of any warning on its trajectory's energy.", "known_errors": ["Against 15 barriers of small molecules on Ru, Rh, Ir and NiAl, derived from measurements (three are those of functionals that match molecular beams, one of them RPBE), the mean absolute error was 0.41 eV (46% of the mean size) in rev-vdW-DF2, 0.50 (55%) in r²SCAN+rVV10, 0.35 (39%) in optB88-vdW and 0.16 (18%) in RPBE. On average rev-vdW-DF2 put the 7 from the gas 0.56 eV (77%) too low, the 5 splittings on the surface 0.29 eV (31%) too low and the 3 recombinations 0.28 eV (22%) too high. In rev-vdW-DF2, 29 differences between them of over 0.2 eV (0.87 on average) were 58% off, and 86% had the right sign. So rev-vdW-DF2 missed our pass mark (0.2 eV and 25%, with differences under 50% off and 85% right in sign). RPBE met it. Trends between faces are barely tested. No measured case had a halogen, a precursor or a large ligand, or was on Mo or a silicide.", "A random 162 steps were searched again on PET-MAD alone, about three times as hard and from another seed. In rev-vdW-DF2 its top was over 0.1 eV lower (about 14% of a typical barrier) in 24, and that much higher in 11. Only 10 of the lower ones were converged saddles that lead to the products, and those were at most 0.5 eV lower.", "As a test of the program alone, VASP made r²SCAN+rVV10 single points on the same structures for 1099 steps of smaller fragments without spin. Its barriers differed from our DFT code's by a mean 0.004 eV (0.6% of their mean size), and by at most 0.03."], "outcome": "The top is a saddle that was converged on DFT's forces, with a negative curvature along its mode. DFT relaxations from its two sides gave the structures before and after it. Those could stop at 0.05 eV/Å, so either may be a shelf and no true minimum.", "top_above_the_reactants_eV": {"rev-vdW-DF2": 1.37, "r²SCAN+rVV10": 1.26, "optB88-vdW": 1.43, "RPBE": 1.62, "range": "0.36 eV, 25% of their mean size (0.17 eV without RPBE)"}, "reaction_energy_eV": {"rev-vdW-DF2": 0.92, "r²SCAN+rVV10": 0.86, "optB88-vdW": 0.96, "RPBE": 1.11, "range": "0.25 eV, 26% of their mean size (0.10 eV without RPBE)", "signs": "agree"}, "rates": {"about": "By transition-state theory, at kT/h over the highest in free energy of the top and the two sides, with no tunnelling, diffusion or count of equivalent paths. Where two fragments meet, a constant is per site, and is to be multiplied by both coverages. The adsorbate's atoms vibrate harmonically on a rigid slab, with imaginary modes and those under 50 cm⁻¹ raised to that, which understates the entropy of what is loosely bound.", "°C": [200, 300, 400], "forward": {"rev-vdW-DF2_zero_point_change_to_the_top_eV": -0.11, "rev-vdW-DF2_prefactor_over_the_top_at_300_°C_per_s": "5.2e+11", "log10_rate_constant_per_s": {"rev-vdW-DF2": [-1.7, 0.6, 2.3], "r²SCAN+rVV10": [-0.6, 1.6, 3.1], "optB88-vdW": [-2.4, 0.1, 1.8], "RPBE": [-4.4, -1.6, 0.4], "range": [3.8, 3.2, 2.7], "range_without_RPBE": [1.8, 1.5, 1.3]}}, "backward": {"rev-vdW-DF2_zero_point_change_to_the_top_eV": -0.09, "rev-vdW-DF2_prefactor_over_the_top_at_300_°C_per_s": "1.5e+12", "log10_rate_constant_per_s": {"rev-vdW-DF2": [8.4, 9.1, 9.5], "r²SCAN+rVV10": [8.9, 9.5, 9.8], "optB88-vdW": [8.2, 8.9, 9.4], "RPBE": [7.8, 8.5, 9.1], "range": [1.1, 1.0, 0.7], "range_without_RPBE": [0.7, 0.6, 0.4]}}}, "in_rev-vdW-DF2": {"apart": {"CH3C(O)CC(CH3)O*": "C to 1 Mo (×2); O to 2 Mo (×2); C to 2 Mo", "O*": "O to 3 Mo", "CH3C(O)CC(CH2)O*": "C to 1 Mo (×2); C to 2 Mo (×2); O to 2 Mo (×2)", "OH*": "O to 3 Mo"}, "along_the_path": {"before": {"eV_against_the_top_on_the_structures_mesh": -1.22, "parting_C9–H10_Å": 1.1, "forming_H10–O14_Å": 2.48, "bonded": "C to 2 Mo (×2); O to 3 Mo (×2); C to 1 Mo; O to 2 Mo"}, "top": {"eV_against_the_top_on_the_structures_mesh": 0.0, "parting_C9–H10_Å": 1.64, "forming_H10–O14_Å": 1.09, "bonded": "C to 2 Mo (×2); O to 3 Mo (×2); O to 2 Mo"}, "after": {"eV_against_the_top_on_the_structures_mesh": -0.05, "parting_C9–H10_Å": 2.41, "forming_H10–O14_Å": 0.99, "bonded": "C to 2 Mo (×2); O to 3 Mo (×2); O to 2 Mo"}}, "at_the_top": {"bonds_to_the_slab_Å": {"C5–Mo(s)": [2.39, 2.45], "O6–Mo(s)": [2.16, 2.18, 2.27], "C7–Mo(s)": [2.16, 2.24], "O13–Mo(s)": [2.14, 2.17], "O14–Mo(s)": [2.15, 2.15, 2.18]}, "own_bonds_Å": {"C1–C5": 1.51, "C5–O6": 1.46, "C5–C7": 1.45, "C7–C8": 1.44, "C8–C9": 1.4, "C8–O13": 1.38}, "bader_charge_e": -2.73, "bader_charges_e": {"C1": 0.04, "C5": 0.17, "O6": -1.1, "C7": -0.49, "C8": 0.46, "C9": -0.16, "O13": -1.12, "O14": -1.18}, "work_function_eV": {"clean": 4.84, "with_it": 4.3}, "d_band_centre_of_the_bonded_atoms_when_clean_eV": -0.21, "largest_move_of_a_slab_atom_Å": 0.16, "wavenumbers_cm-1": "482i 115 133 174 210 230 269 283 290 297 317 338 391 400 409 524 542 574 593 643 663 747 833 894 922 998 1002 1068 1113 1158 1258 1335 1348 1413 1421 1433 1651 2919 2990 3030 3046 3161", "structure_Å": "C1 0.00 0.00 3.18; H2 0.14 0.63 4.08; H3 -1.07 -0.23 3.08; H4 0.53 -0.95 3.32; C5 0.50 0.71 1.95; O6 -0.47 1.67 1.45; C7 1.82 1.26 1.72; C8 3.05 0.86 2.36; C9 3.31 -0.06 3.37; H10 3.89 -1.19 2.34; H11 2.50 -0.47 3.96; H12 4.29 0.02 3.86; O13 4.18 1.39 1.75; O14 4.23 -1.63 1.39; Mo(s) -0.80 0.02 0.06; Mo(s) 1.82 -0.09 0.04; Mo(s) -1.78 2.64 0.03; Mo(s) 1.10 2.64 0.12; Mo(s) 3.71 2.63 0.07; Mo(s) 4.73 0.07 0.12; Mo(s) 5.62 -2.58 0.06; Mo(s) 2.81 -2.55 0.06"}}, "run_times": ["a search for a fragment's poses with the learned potential PET-MAD (77 atoms): 425 s on 16 vCPUs (AMD EPYC).", "a search for a step's saddles with the learned potential PET-MAD (78 atoms): 1,106 s on 16 vCPUs (AMD EPYC).", "rev-vdW-DF2 search for a saddle and its ends in our DFT code, with the learned potential PET-MAD choosing the steps (78 atoms): 694 s on 16 vCPUs (AMD EPYC).", "rev-vdW-DF2 relaxation of a slab in our DFT code (64 atoms): 29 s on 16 vCPUs (AMD EPYC).", "rev-vdW-DF2 single point on a slab in our DFT code, with a search for lower electronic states, 3 runs (64 to 78 atoms): 20 to 322 s each on 16 vCPUs (AMD EPYC).", "r²SCAN+rVV10 single point on a slab in our DFT code, with a search for lower electronic states, 2 runs (64 to 78 atoms): 166 to 180 s each on 16 vCPUs (AMD EPYC).", "optB88-vdW single point on a slab in our DFT code, with a search for lower electronic states, 2 runs (64 to 78 atoms): 41 to 57 s each on 16 vCPUs (AMD EPYC).", "RPBE single point on a slab in our DFT code, with a search for lower electronic states, 2 runs (64 to 78 atoms): 45 to 54 s each on 16 vCPUs (AMD EPYC).", "searches for saddles and their ends with a learned potential, and not DFT (78 atoms): 15 s on one shared H100.", "rev-vdW-DF2 force constants of an adsorbate by finite differences in our DFT code, 3 runs (78 atoms): 541 to 804 s each on 16 vCPUs (Intel Xeon)."]}